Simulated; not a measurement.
{"title": "Diffusion of Sc through Ni₃Si, by Ni vacancies", "series": ["Guests in Ni₃Si, on the Ni site", "Sc in silicides, on a metal's site"], "method": "Plane-wave PAW DFT in our DFT code, in a neutral periodic cell of the ideal crystal, of fixed size, at 0 K, with no zero-point energy or spin–orbit coupling. The learned potential PET-MAD-S 1.6 proposed starting structures, and gives none of the values. r²SCAN relaxed them with quicker settings: a 2×2×2 k-mesh, a smearing of 0.2 eV, coarser grids, larger cores for a host's late metals, and plane waves that fade out around 390 eV. r²SCAN's energies are single points at those structures, on a 7×7×7 mesh (interpolated from a coarser one) with that cutoff at 510 eV and a search for lower electronic and magnetic states, and are extrapolated from a smearing of 0.1 eV to none. PBEsol, RPBE and optB86b-vdW gave single points on the coarse mesh, with spin only where r²SCAN has moments and with those structures stretched to each one's own lattice, and take r²SCAN's correction for the mesh.", "search": "The potential found 8 forms and tried 36 paths between them. r²SCAN then made 9 relaxations, screened the saddles that could matter by single points, and made 7 climbing-image elastic bands, from bent starts. No saddle's vibrations were calculated. The search allows one vacancy, within 4.5 Å of the guest, and at most one host atom on a wrong site, so it leaves out clusters of vacancies. This is diffusion through the perfect lattice, while in a real film grain boundaries are often much faster.", "definitions": "The migration barrier is the highest saddle of the lowest path found on which the guest can travel without end, over the defect's lowest form. The pair has to travel as a whole, so the vacancy must also get round the guest, or leave it and come back. A binding energy is positive where the two attract. The activation energies are the highest saddle over the lone guest on its site, with and without the cost of making the vacancy, and hold at low temperature while few guests are paired. But where a vacancy costs less than the binding energy, most guests on these sites are paired in equilibrium, so the one with equilibrium vacancies counts from the pair, and equals the migration barrier. Clusters aren't allowed for. A guest that prefers another sort of site has to pay that difference too. A removed host atom goes to a reservoir at either of two limits. Each is where the host meets that pure element (face-centred cubic Ni; diamond-cubic Si) or, if that comes first, where the other element's vacancies cost nothing. Each method has its own limits, which are named as in r²SCAN. These are outer bounds, which ignore antisites, the host's other compounds and any that the guest would form. A relaxation volume is by how much the defect would swell a free crystal, and directions are on the conventional cell's three axes.", "known_errors": "Against measurements, the main method's activation energies with equilibrium vacancies, taken at a pure element's chemical potential or midway between the two and not at these records' narrower limits, were 51% off on average (2.25 eV, and at worst 101% too high, for Mo in MoSi₂) for 10 cases in TiC, ZrC, NbC, NiAl, MoSi₂, TiSi₂, CoSi₂ and TiN, and 9 were too high. That misses our mark for the values. The other functionals erred alike. The cell's size and the search's limits explain a part. The rest, which wasn't tested, is probably that real samples are off stoichiometry, and diffuse by clusters of defects or along boundaries. So diffusion in a real film may be many decades faster. The barrier wasn't checked apart from the other terms. In tests, a final mesh 1.6 times as dense moved 9 barriers by 0.01 eV on average (0.4% of their size, and 0.03 eV at most), and 21 vacancies' formation energies by 0.03 eV on average (1.4% of their size, and 0.13 eV at most). Cells of twice the size moved 14 barriers by 0.09 eV on average (3.0% of their size, and 0.39 eV at most), and 12 vacancies' formation energies by 0.07 eV on average (2.3% of their size, and 0.29 eV at most). VASP in our DFT code's place moved 7 barriers by 0.01 eV on average (0.3% of their size, and 0.02 eV at most), and 4 vacancies' formation energies by 0.01 eV on average (0.3% of their size, and 0.02 eV at most). The search can miss a lower path or form. Of 53 routes that a test searched again, twice as hard and with other potentials, 4 ended with a saddle or a resting form over 0.1 eV lower, and 2 with one that much higher, by up to 23% of the barrier. Binding energies are less sure in proportion. The denser mesh moved 7 of them by 0.03 eV on average (9% of their size, and 0.06 eV at most), and the larger cells moved 10 by 0.04 eV (10%, and 0.14 eV at most).", "doubts": ["Some of these results are doubtful; see the notes after them."], "host": {"name": "Ni₃Si", "structure": "Cu₃Au type", "space_group": "Pm-3m (221)", "r²SCAN lattice constants, Å": [3.464, 3.464, 3.464], "r²SCAN bulk modulus, GPa": 240, "supercell": "108 sites, at least 10.39 Å from their images", "formation energy, eV per atom": {"r²SCAN": -0.43, "PBEsol": -0.53, "RPBE": -0.43, "optB86b-vdW": -0.45}, "r²SCAN mean Bader charges, e": {"Ni": -0.16, "Si": 0.47}, "r²SCAN chemical potentials, in eV from the pure elements'": {"Ni-rich": {"Ni": 0.0, "Si": -1.74}, "Si-rich": {"Ni": -0.58, "Si": 0.0}}}, "values": {"migration barrier, eV": {"r²SCAN": 1.5, "PBEsol": 1.43, "RPBE": 1.11, "optB86b-vdW": 1.24}, "vacancy's formation energy, eV": {"against pure Ni": {"r²SCAN": 1.57, "PBEsol": 1.7, "RPBE": 1.43, "optB86b-vdW": 1.56}, "Ni-rich": {"r²SCAN": 1.57, "PBEsol": 1.7, "RPBE": 1.43, "optB86b-vdW": 1.56}, "Si-rich": {"r²SCAN": 0.99, "PBEsol": 1.0, "RPBE": 0.86, "optB86b-vdW": 0.96}}, "activation energy with equilibrium vacancies, eV": {"Ni-rich": {"r²SCAN": 2.4, "PBEsol": 2.53, "RPBE": 2.06, "optB86b-vdW": 2.28}, "Si-rich": {"r²SCAN": 1.82, "PBEsol": 1.83, "RPBE": 1.49, "optB86b-vdW": 1.68}}, "binding energy of the lowest pair, eV": {"PBEsol": 0.6, "RPBE": 0.49, "optB86b-vdW": 0.52}, "activation energy at a fixed concentration of vacancies, eV": {"PBEsol": 0.83, "RPBE": 0.63, "optB86b-vdW": 0.72}, "r²SCAN binding energy of a pair 4.24 Å apart, partly with the quicker settings, eV": 0.03, "the path's highest hop that moves the guest": {"note": "Only converged hops that the travel needs count here, and not any that merely lead to its start, so the printed path can have a higher one.", "in which": "the guest moves 1.36 Å", "its top over the lowest pair, eV": {"r²SCAN": 0.14, "PBEsol": 0.1, "RPBE": 0.02, "optB86b-vdW": 0.06}}, "directions": "That barrier is for travel in all three dimensions."}, "rates": {"about": "Each is log₁₀ of a rate in s⁻¹, as ν exp(−E/kT) with that functional's energy. ν is 4.7 THz, the frequency in a sine-shaped well of the limiting hop's r²SCAN height, length and mass. That leaves out the entropy and the number of equivalent hops, which can add two or more decades, and an error of 0.1 eV is 0.75 decades at 400 °C.", "one pair's passages over the highest saddle": {"100 °C": {"r²SCAN": -7.5, "PBEsol": -6.6, "RPBE": -2.4, "optB86b-vdW": -4.1}, "400 °C": {"r²SCAN": 1.5, "PBEsol": 2.0, "RPBE": 4.3, "optB86b-vdW": 3.4}, "800 °C": {"r²SCAN": 5.6, "PBEsol": 6.0, "RPBE": 7.4, "optB86b-vdW": 6.8}}}, "the lowest form, in r²SCAN": {"form": "The guest is on a site of Si, 0.52 Å from its centre. Empty or shared site: Ni (1.9 Å from the guest). An atom of Si (2.8 Å from the guest) stands on a site of Ni.", "guest's nearest atoms' distances, Å": {"Ni": [2.36, 2.39, 2.45, 2.45, 2.51, 2.56, 2.68, 2.73, 2.75, 2.87], "Si": [2.77, 3.03]}, "guest's Bader charge, e": 1.5, "guest's Bader volume, Å³": 9.3, "guest's moment, μB": 0.0, "relaxation volume, Å³": 5.0, "atoms around the guest (x y z from it, Å)": "Ni -1.45 -0.36 -1.84; Ni 0.43 1.51 -1.80; Ni 0.42 1.40 1.96; Ni -1.45 -0.34 1.95; Ni -1.40 -2.09 0.09; Ni 2.15 1.39 0.09; Ni 0.38 -2.07 -1.66; Ni 0.38 -1.98 1.84; Ni 2.14 -0.30 -1.70; Si 2.09 -0.32 1.78; Ni 2.11 -1.94 0.09; Si -3.02 -0.33 0.08; Si 0.42 3.09 0.09; Si 0.40 -0.33 -3.34"}, "the highest saddle, in r²SCAN": {"on a hop in which": "an atom of Ni moves 2.3 Å", "that atom's nearest atoms' distances, Å": {"Si": [2.19, 2.19], "Ni": [2.4, 2.4, 2.48, 2.59], "Sc": [2.68]}, "guest's nearest atoms' distances, Å": {"Ni": [2.47, 2.47, 2.52, 2.54, 2.59, 2.59, 2.66, 2.68, 3.09], "Si": [2.61, 2.61, 2.72, 2.72]}, "guest's Bader charge, e": 1.48, "guest's Bader volume, Å³": 9.0, "guest's moment, μB": 0.0, "relaxation volume, Å³": 9.2, "atoms around the guest (x y z from it, Å)": "Ni -1.89 0.22 1.58; Ni 1.89 0.22 1.58; Ni 0.00 1.85 1.71; Ni 0.00 -1.57 -2.00; Ni 1.75 0.17 -1.90; Ni -1.75 0.17 -1.90; Si -1.98 -1.69 -0.24; Si 1.98 -1.69 -0.24; Ni 0.00 1.90 -1.86; Ni 0.00 -0.93 2.51; Si -1.84 2.00 -0.16; Si 1.84 2.00 -0.16; Ni 0.00 -3.09 -0.15; Ni -3.48 0.18 -0.20; Ni 3.49 0.18 -0.20"}, "path": {"about": "Energies here are r²SCAN's with the quicker settings, over form A, which is the lowest with the final ones. These hops can be repeated without end, and each round advances the guest by 2.45 Å along [1 0 1] on average.", "forms": {"A": {"energy, eV": 0.0, "form": "The guest is on a site of Si, 0.52 Å from its centre. Empty or shared site: Ni (1.9 Å from the guest). An atom of Si (2.8 Å from the guest) stands on a site of Ni."}, "B": {"energy, eV": 0.63, "form": "The guest is on a site of Ni, 0.03 Å from its centre. Empty site: Ni (4.2 Å from the guest)."}, "C": {"energy, eV": 0.09, "form": "The guest is on a site of Ni, 0.54 Å from its centre. Empty site: Ni (1.9 Å from the guest)."}, "D": {"energy, eV": 0.76, "form": "The guest is on a site of Ni, 0.02 Å from its centre. Empty site: Ni (3.4 Å from the guest)."}, "E": {"energy, eV": 0.68, "form": "The guest is on a site of Ni, 0.05 Å from its centre. Empty site: Ni (3.5 Å from the guest)."}}, "hops": [{"from": "A", "to": "B", "in which": "an atom of Si moves 2.22 Å and the guest moves 1.92 Å", "top, eV": 1.05}, {"from": "B", "to": "C", "in which": "an atom of Ni moves 2.3 Å", "top, eV": 1.11}, {"from": "C", "to": "D", "in which": "an atom of Ni moves 2.3 Å", "top, eV": 1.49}, {"from": "D", "to": "C", "in which": "an atom of Ni moves 2.3 Å", "top, eV": 1.49}, {"from": "C", "to": "E", "in which": "an atom of Ni moves 2.22 Å", "top, eV": 1.37}, {"from": "E", "to": "C", "in which": "an atom of Ni moves 2.22 Å", "top, eV": 1.37}, {"from": "C", "to": "C", "in which": "the guest moves 1.36 Å", "top, eV": 0.13}, {"from": "C", "to": "B", "in which": "an atom of Ni moves 2.3 Å", "top, eV": 1.11}, {"from": "B", "to": "A", "in which": "an atom of Si moves 2.22 Å and the guest moves 1.92 Å", "top, eV": 1.05}]}, "notes_on_the_results": {"doubts": ["A host atom's hop limits the path, and atoms can take wrong sites well under its top. Cycles with two host atoms on wrong sites weren't tried, so the barrier is an upper bound.", "The host's atoms are arranged otherwise in the lowest pair than round the lone vacancy. The other methods take r²SCAN's choice for each, which may itself make their binding energies differ."]}, "run_times": ["r²SCAN relaxation of the perfect supercell, in our DFT code (108 atoms): 38 s on 16 vCPUs (AMD EPYC).", "r²SCAN single points at the full cutoff, on the fine mesh with a search for lower electronic states, and on the coarse mesh, in our DFT code, 9 runs (107 to 108 atoms): 43 to 80 s each on one H100.", "single points in PBEsol, RPBE, optB86b-vdW, in our DFT code, 4 runs (107 to 108 atoms): 10 to 36 s each on one H100.", "relaxations of a reference crystal or molecule in each functional, in our DFT code, 8 runs (1 to 8 atoms): 6 to 20 s each on 8 vCPUs (AMD EPYC).", "a search for forms and paths with the learned potential PET-MAD-S 1.6, which only proposes structures (107 atoms): 440 s on 8 vCPUs (AMD EPYC).", "a stretch of the search for the lowest path, which is many r²SCAN relaxations and elastic bands, in our DFT code (107 atoms): 102 s on one H100.", "a search for single sites' forms with the learned potential PET-MAD-S 1.6, which only proposes structures, 2 runs (107 to 108 atoms): 100 to 270 s each on 4 vCPUs (AMD EPYC, Intel Xeon).", "r²SCAN relaxations of one site, in our DFT code, 2 runs (107 to 108 atoms): 58 to 102 s each on 8 vCPUs (AMD EPYC, AMD EPYC 9755)."]}